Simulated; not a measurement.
{"formula": "Ce2AmBi3", "space_group": "P-3m1", "property": "Bader charges", "method": {"name": "r²SCAN+rVV10, with Bader's analysis of the density", "program": "our DFT code", "known_error": "In our tests on over 100 crystals, our DFT code's and VASP's mean charges of an element differed by 0.01 e in the median, and by about 0.3 e at most, in perchlorates, where our DFT code's match a calculation with all the electrons."}, "notes": ["Sites are numbered by element in the order of the structure's list, and are given only where an element's atoms differ by 0.05 e or more.", "A Bader charge is not an oxidation state: in a salt it's usually smaller, and in an alloy it also counts how the atoms share the space.", "Our own script averages the atoms' charges, and gives any maximum of the density on a bond between two like atoms of a non-metal or metalloid to those atoms.", "Electrons between the atoms, as in an electride, count as an atom's unless the density has a maximum there.", "The values leave out spin–orbit coupling.", "The remaining notes are on the crystal's structure and ground state.", "Nearly all the compounds of Am from which the hull is built are copies of like elements' compounds, so a missing competing phase is likelier than usual.", "r²SCAN leaves the 4f electron of trivalent Ce at the Fermi level, which can make an insulator a metal. A partly filled 4f shell has several states in r²SCAN, and a calculation can end in one that is up to 0.1 eV per atom above the lowest.", "A partly filled 5f shell has several states in r²SCAN, and a calculation can end in one that is up to 0.1 eV per atom above the lowest, with another gap and another ranking of the magnetic orders. In our tests, r²SCAN's volumes for metals with moments on americium ran from 4 to 15% too large. In our tests against measurement, r²SCAN bound trivalent americium too weakly, by about 0.8 eV for each Am atom, and tetravalent by 0.4. So it can make americium divalent where it really isn't.", "The ground state's moments on americium are the spins alone, without the orbital moments that spin–orbit coupling brings. In trivalent americium, the usual kind, the orbital moment cancels the spin, so americium may really have no moment.", "DFT can miss strong correlation in the 5f bands of americium, so the real states at the Fermi level may be quite different.", "r²SCAN+rVV10 can give a metal moments that are too large, or that the real one lacks, and can choose the wrong order."], "caution": "The crystal's structure or ground state is in some doubt; see the notes after the results.", "values": {"mean_charges_e": {"Ce": 1.52, "Am": 1.29, "Bi": -1.44}, "charges_of_unlike_sites_e": {"Bi1": -1.49, "Bi2": -1.42}, "mean_basin_volumes_Å3": {"Ce": 24.1, "Am": 24.9, "Bi": 44.8}}, "structure": {"cell": {"a": 4.606, "c": 11.307}, "sites": [["Ce", "2d", "1/3", "2/3", 0.3314], ["Am", "1a", 0, 0, 0], ["Bi", "1b", 0, 0, 0.5], ["Bi", "2d", "1/3", "2/3", 0.8348]], "relaxed_in": "r²SCAN+rVV10", "starting_structure": "a guess, made by putting other elements into another crystal's structure, with its cell estimated from like compounds, by learned potentials and a fit to DFT's volumes"}, "ground_state": {"method": "r²SCAN+rVV10", "program": "our DFT code", "energy_above_hull_meV_per_atom": 33, "magnetic_order": "ferromagnetic", "kind_of_order_is_decided_in_this_method": false}, "notes_on_the_results": {"notes": ["The remaining notes are on the crystal's structure and ground state.", "The magnetic order is undecided, since the lowest states are too close to rank with confidence."]}, "run_times": {"this_property": ["Our DFT code, r²SCAN+rVV10 single point with Bader charges (6 atoms, 576 k-points, spin-polarised): 81 s on 16 vCPUs (Intel Xeon)."]}}